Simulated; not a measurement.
{"formula": "Rb3Ce(PO4)2", "space_group": "P-3m1", "property": "electric field gradients and quadrupole couplings", "method": {"name": "r²SCAN+U (U = 1 eV on Ce)", "program": "dft", "known_error": "In our tests on 74 crystals, none a known magnet or with a U, 83 quadrupole couplings lay typically 10% from the measured ones, but small ones can be far off, and in four salts with nearly degenerate d orbitals Fe's Mössbauer splittings were mostly 1.6 to 3 times too large."}, "notes": ["The gradients are for atoms at rest. Vzz is the tensor's principal value of largest size. A coupling is the size of eQVzz/h, for the isotope's tabulated quadrupole moment Q (Stone, IAEA, INDC(NDS)-0833, 2021). A site's number counts its element's sites in the structure's order.", "Spin–orbit coupling is left out, which can move the gradients at and beside Ce. In our tests it moved some heavy elements' by next to nothing, and Bi's in Bi₂Se₃ by over half.", "The gradients are those of the magnetic state, whose order, uneven filling of the orbitals or slight distortion can give a site a gradient or an asymmetry that the structure's symmetry forbids. Where it makes a site's atoms differ, the largest is given. An NQR line leaves out the hyperfine field of that order, which would split it.", "The remaining notes are on the crystal's structure and ground state.", "In our tests on UO₂, CeO₂ and CeF₃, the gap in r²SCAN+U was about 1 to 3 eV too narrow (against the measured gaps in Chen and Kaltsoyannis, J. Phys. Chem. C 126, 11426, 2022; Lukens et al., Chemical Science, 2023; and Itoh et al., Journal of Luminescence, 2009).", "r²SCAN+U can choose the wrong magnetic order, or give one to a crystal that really has none."], "caution": "The crystal's structure or ground state is in some doubt; see the notes after the results.", "values": {"sites": {"Rb1": {"Vzz_1e21_V_per_m2": 0.39, "asymmetry": 0.0, "Vzz_axis": "along c", "isotope": "87Rb", "quadrupole_coupling_size_MHz": 1.26, "highest_NQR_line_MHz": 0.63}, "Rb2": {"Vzz_1e21_V_per_m2": 0.26, "asymmetry": 0.0, "Vzz_axis": "along c (towards a neighbouring O)", "isotope": "87Rb", "quadrupole_coupling_size_MHz": 0.845, "highest_NQR_line_MHz": 0.423}, "Ce": {"Vzz_1e21_V_per_m2": null}, "P": {"Vzz_1e21_V_per_m2": -2.74, "asymmetry": 0.0}, "O1": {"Vzz_1e21_V_per_m2": 7.4, "asymmetry": 0.0, "isotope": "17O", "quadrupole_coupling_size_MHz": 4.58, "highest_NQR_line_MHz": 1.37}, "O2": {"Vzz_1e21_V_per_m2": 8.35, "asymmetry": 0.02, "isotope": "17O", "quadrupole_coupling_size_MHz": 5.17, "highest_NQR_line_MHz": 1.55}}}, "structure": {"cell": {"a": 5.85, "c": 8.099}, "sites": [["Rb", "1a", 0, 0, 0], ["Rb", "2d", "1/3", "2/3", 0.2585], ["Ce", "1b", 0, 0, 0.5], ["P", "2d", "1/3", "2/3", 0.7394], ["O", "2d", "1/3", "2/3", 0.9258], ["O", "6i", 0.1896, 0.8104, 0.671]], "relaxed_in": "r²SCAN+U (U = 1 eV on Ce)", "starting_structure": "a calculated one from the Alexandria database"}, "ground_state": {"method": "r²SCAN+U", "program": "dft", "energy_above_hull_meV_per_atom": 0, "magnetic_order": "ferromagnetic", "kind_of_order_is_decided_in_this_method": false}, "notes_on_the_results": {"notes": ["In 10²¹ V/m², Vzz comes out as +1.92 (asymmetry 0.00) at Ce. That isn't given as a value, since the f shell may be partly filled, and this calculation can't be relied on for which of its orbitals are filled.", "The remaining notes are on the crystal's structure and ground state.", "The magnetic order is undecided, since the lowest states are too close to rank with confidence.", "The electrons with a U may settle in several states, and this is the lowest that a search found in this cell."]}, "run_times": {"this_property": ["r²SCAN+U single point with electric field gradients (14 atoms, 288 k-points, spin-polarised): 18 s on 16 vCPUs (AMD EPYC)."]}}